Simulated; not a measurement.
{"formula": "Cs6InAs3", "space_group": "P2_1/m", "property": "band gap under pressure", "method": {"name": "r²SCAN+rVV10, from cells of slightly less and more volume with the shape and atoms relaxed, at 0 K", "program": "dft", "known_error": "In our tests of r²SCAN on nine mostly stiff crystals without moments, the gap's dE/d ln V was on average 1.0 eV from the measured one and its dE/dP 7 meV per GPa, though a soft crystal's error per GPa can be many times that."}, "notes": ["The remaining notes are on the crystal's structure and ground state.", "The gap in r²SCAN+rVV10 is typically 20 to 30% too narrow, by our tests."], "structure": {"cell": {"a": 10.403, "b": 6.306, "c": 12.141, "beta": 101.38}, "sites": [["Cs", "2e", 0.0389, 0.25, 0.0748], ["Cs", "2e", 0.055, 0.25, 0.4529], ["Cs", "2e", 0.3718, 0.25, 0.985], ["Cs", "2e", 0.3852, 0.25, 0.3261], ["Cs", "2e", 0.4055, 0.25, 0.6374], ["Cs", "2e", 0.7443, 0.25, 0.2163], ["In", "2e", 0.8285, 0.25, 0.7225], ["As", "2e", 0.0824, 0.25, 0.7712], ["As", "2e", 0.6872, 0.25, 0.8808], ["As", "2e", 0.71, 0.25, 0.5119]], "relaxed_in": "r²SCAN+rVV10", "starting_structure": "a measured one from the Crystallography Open Database"}, "values": {"gap_slope_with_pressure_meV_per_GPa": 227, "gap_slope_with_log_volume_eV": -3.96, "least_direct_gap_slope_with_log_volume_eV": -3.79, "hydrostatic_bulk_modulus_GPa": 17.5}, "ground_state": {"method": "r²SCAN+rVV10", "program": "dft", "energy_above_hull_meV_per_atom": 0, "band_gap_eV": 1.15, "magnetic_order": "none"}, "notes_on_the_results": {"notes": ["With 2% less and more volume (steps of 0.02 in ln V), and the shape and atoms relaxed, the pressure changes by +0.37 and −0.33 GPa, which is a bulk modulus of 17.5 GPa. Each 1% of volume changes a by 0.37%, b by 0.30% and c by 0.33%, and the angles too.", "The r²SCAN+rVV10 gap changes by +81 meV when squeezed and by −77 meV when stretched, so dE/d ln V is −3.96 eV and dE/dP is 226.6 meV per GPa.", "The least direct gap changes by +77 meV when squeezed and by −74 meV when stretched, so its dE/d ln V is −3.79 eV and its dE/dP is 216.8 meV per GPa."]}, "run_times": {"this_property": ["r²SCAN+rVV10 relaxation in a fixed cell, 9 runs (20 atoms, 48 k-points): from 16 s (1 step) to 44 s (4 steps) on 16 vCPUs (AMD EPYC), summing to 4.5 min.", "r²SCAN+rVV10 single point with band energies, 3 runs (20 atoms, bands at 40 k-points): from 17 s (12 k-points) to 21 s (18 k-points) on 16 vCPUs (AMD EPYC), summing to 56 s.", "Together these used 87 vCPU-minutes."]}}